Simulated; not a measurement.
{"formula": "K4YPu3O12", "space_group": "P-1", "property": "magnetic ground state among collinear orders", "method": {"name": "r²SCAN+U (U = 1 eV on Pu)", "program": "dft", "known_error": "Our tests don't give its error for the magnetic order of a compound of Np or Pu, and it can choose the wrong order, or give one to a crystal that really has none."}, "notes": ["The moments are spins alone, and a site's is that within a sphere whose radius is about 0.4 of its atom's shortest bond.", "A label such as Pu2 counts that element's sites, in the structure's order.", "The values with spin–orbit coupling rest on a further run, with no atom moved and the spins started along c. All the others leave it out. A small change in an actinide's spin doesn't show that the coupling matters little.", "The moments on plutonium are the spins alone, without the orbital moment, which opposes the spin and is usually as large or larger. The real moments on plutonium, and their order, may be quite different, or they may vanish.", "With spin–orbit coupling a gap in r²SCAN+U is usually too narrow, so it needn't be nearer the real one than the gap without.", "With a U, an order of the f orbitals can distort a crystal far more than it really does."], "caution": "Some of these results are doubtful; see the notes after them.", "structure": {"cell": {"a": 7.363, "b": 7.376, "c": 7.378, "alpha": 109.52, "beta": 109.41, "gamma": 109.4}, "sites": [["K", "1a", 0, 0, 0], ["K", "1e", 0.5, 0.5, 0], ["K", "1f", 0.5, 0, 0.5], ["K", "1g", 0, 0.5, 0.5], ["Y", "1b", 0, 0, 0.5], ["Pu", "1c", 0, 0.5, 0], ["Pu", "1d", 0.5, 0, 0], ["Pu", "1h", 0.5, 0.5, 0.5], ["O", "2i", 0.0018, 0.2637, 0.7688], ["O", "2i", 0.2432, 0.5003, 0.2446], ["O", "2i", 0.2491, 0.7461, 0.9983], ["O", "2i", 0.2629, 0.995, 0.7593], ["O", "2i", 0.2684, 0.2685, 0.5022], ["O", "2i", 0.4949, 0.235, 0.2358]], "relaxed_in": "r²SCAN+U (U = 1 eV on Pu)", "starting_structure": "a calculated one from the Alexandria database"}, "values": {"magnetic_order": "antiferromagnetic", "kind_of_order_is_decided_in_this_method": true, "net_moment_μB_per_formula_unit": 0.0, "site_moments_μB": {"Pu2": [2.05, -2.05], "Pu3": [2.7, -2.7], "Pu1": [2.11, -2.11], "O2": [0.11, -0.11], "O3": [0.06, -0.06], "O6": [0.08, -0.08], "O4": [0.11, -0.11], "O5": [0.14, -0.14], "O1": [0.12, -0.12]}, "with_spin_orbit": {"sizes_of_spin_moments_μB": {"Pu": {"from": 1.88, "to": 2.5}}}, "without_it_on_the_same_k_points": {"sizes_of_spin_moments_μB": {"Pu": {"from": 2.05, "to": 2.7}}}, "list_of_orders": [{"order": "the ground state's order (spins opposed in all of the Pu2–Pu3 pairs at 4.26 Å, none of the Pu1–Pu2 pairs at 4.26 Å and none of the Pu1–Pu3 pairs at 4.26 Å)", "energy_meV_per_magnetic_atom": -5.2}, {"order": "spins opposed in half of the Pu2–Pu3 pairs at 4.26 Å, half of the Pu1–Pu2 pairs at 4.26 Å and none of the Pu1–Pu3 pairs at 4.26 Å", "energy_meV_per_magnetic_atom": -1.2}, {"order": "parallel spins", "energy_meV_per_magnetic_atom": 0}, {"order": "spins opposed in all of the Pu2–Pu3 pairs at 4.26 Å, all of the Pu1–Pu2 pairs at 4.26 Å and all of the Pu1–Pu3 pairs at 4.26 Å", "energy_meV_per_magnetic_atom": 8.7}]}, "ground_state": {"method": "r²SCAN+U", "program": "dft", "energy_above_hull_meV_per_atom": 34}, "notes_on_the_results": {"notes": ["By their coarse meshes of k-points, the list's energies can be several meV off.", "The crystal's structure is within 0.1 Å of space group I4/mmm.", "The crystal's relaxation began in space group Im-3m with 20 atoms in the primitive cell, and didn't keep that symmetry.", "Spins are opposed in all of the Pu2–Pu3 pairs at 4.26 Å and in none of the Pu1–Pu2 pairs at 4.26 Å. The spins form alternating (−1 1 1) layers, 4.3 Å apart. In the usual cubic axes of the undistorted crystal, they are (100) layers. The pairs that O bridges at over 140° are Pu–O–Pu at 4.26 Å (178 to 180°), 1/3 opposed.", "This is the lowest state found from 21 collinear starts. The list's distances and energies, per Pu, are from rougher runs with fewer k-points, on the structure relaxed from parallel spins. With the two compared states relaxed and with the full k-points, this state lies 5.0 meV per Pu below parallel spins. The list leaves out further states, from +0.8 up.", "The electrons with a U may settle in several states, and this is the lowest that a search found in this cell. The orbitals with a U have less symmetry than the starting structure, and the atoms were free to follow. A run that starts from free atoms' orbitals, with high parallel spins, ends instead in a metal. That lies 16 meV per atom above the lowest state that a search of the orbitals finds, with both on a starting guess that a learned potential had relaxed and DFT hadn't.", "The ground state's band edges weren't searched for again with spin–orbit coupling, so its gap with that may be too wide."]}}